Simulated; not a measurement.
{"what": "Modifying a surface, as before an etch: added HCl, on amorphous Si₂N₂O with 1.7 NH₂, 3.4 OH and 3.4 NH per nm²", "coverage": "4 HCl molecules in the cell, which is 3.4 per nm²", "series": "The coverage changes, through 1, 2, 4, 6 and 8 in the cell.", "method": "Plane-wave PAW DFT in our DFT code, with a smooth cutoff centred on 570 eV, a Γ-centred 2×2 mesh, a dipole correction, and Gaussian smearing of 0.02 eV, extrapolated to zero. Slabs and gases were relaxed in r²SCAN+rVV10. RPBE, rev-vdW-DF2 and HSE06 are single points on the r²SCAN+rVV10 structures and lattice, and of those only rev-vdW-DF2 has dispersion. The cell keeps the untreated lattice, so a modified layer can be strained. Energies have no zero-point, thermal or spin–orbit terms, and none is a barrier. Each slab's energy had a search for lower electronic states, spin-polarised ones included (a lighter one in HSE06). Each gas is the lowest of a few shapes, in each functional's own lowest spin, which needn't be the measured ground state.", "starting_surface": "H₂₄N₃₈O₁₈Si₃₅, over 117.8 Å². The slab was cut from a glass that learned NEP potentials quenched from the melt, and that r²SCAN+rVV10 relaxed to zero stress. Its lower part is held, and the cut bonds there are capped with H. The learned PET-MAD-S 1.6 annealed both the glass and the slab's top, and r²SCAN+rVV10 then chose among several forms. This is one patch of 1.2 nm² of one glass, whose sites differ from each other and from other patches'. Its top has tetrahedra that share an edge, which may be unusually reactive.", "search": "Basin hopping with short anneals, on the learned potentials PET-MAD-XS and PET-MAD-S (1.6), which have no spin, tried 6,011 structures, with the added atoms on the surface, in its bonds and beneath it. From the lowest, 200 more were tried on another learned potential. The lowest structures at a neighbouring coverage (after a further search) and with other added elements were also tried here, first on a learned potential. The structure shown was missed by this coverage's own search, and found by a further search from a neighbouring coverage's lowest. The surface's own atoms could move, but none was added or lost. A structure didn't count if a molecule had come off (but for a hydride that hydrogen bonds hold), if two like added atoms had bonded, if one lay among the held atoms, or if it stood over 6 Å above the starting top. DFT calculated 25 of them and relaxed 21, with PET-MAD-S choosing the optimiser's steps. The lowest in this cell needn't be the real surface's form, nor one that it can reach.", "known_errors": "This surface's values haven't been checked against measurements. On elemental metals, r²SCAN+rVV10 overbound 14 measured adatoms by a mean 12% of their bonds (0.41 eV), and RPBE erred by 5%. Against nine measured enthalpies of reactions among main-group gases, the bare electronic energies were off by a mean 2% (0.16 eV) in r²SCAN+rVV10, 8% in RPBE, 5% in rev-vdW-DF2 and 2% in HSE06. Against four of tungsten's fluorides, which also lack spin–orbit coupling, r²SCAN+rVV10 overbound by a mean 7% (0.9 eV). Removal energies haven't been checked against measurements, and aren't etch rates. They can jump by several eV between coverages, with how well the hole heals. Of about 1,600 whose remaining atoms another calculation also reached, a fifth were over 10% lower with the rest in its lowest known form. RPBE's removal energies can be far below the others'. In one test each on Si, TiN and HfO₂, relaxing the slabs in RPBE at its own volume raised them by 1, 5 and 19% (up to 0.65 eV), which closed under a fifth of that difference. A second search, twice as hard and from another seed, ended over 0.05 eV a cell above or below the first in 3 of 78 plain overlayers, and in 33 of 76 rebuilt layers. Those 33 differed by a median 3% of the mean reaction energy (0.04 eV), and four by over 10%. On the same structures and one k-point, VASP differed from our DFT code by a mean 0.7% in both 173 reaction energies (0.01 eV) and 100 removal energies (0.03 eV). Lower structures can still have been missed. A rebuilt layer's shift of levels depends on the structure that its search ended in, which all the methods share. In 76 such layers a second search moved it by a mean 22% (0.24 eV) in r²SCAN+rVV10, and by up to 2 eV, with a change of sign. It moved 78 plain overlayers' shifts by a mean 4%, and seven of those by 0.05 to 0.5 eV.", "lowest_structure_in_r²SCAN+rVV10": "Back bonds broken in the cell: 2. Added atoms that lie beneath a neighbour, other than H on N, O or a halogen: 0. Atoms other than H, N, O, S and halogens that lie over 1.2 Å from the starting places that they best match: 1 Si (up to 1.4 Å). Still whole: 0 of the 4 HCl. Formed, and still on the surface: 1 NH₃ (1 bonded to an atom of the surface) and 1 NH₄⁺.", "reaction_energies_eV (negative is downhill)": [{"reaction": "HCl(g) → HCl(surface, split or whole)", "mean_from_the_starting_surface": {"r²SCAN+rVV10": -1.41, "RPBE": -0.85, "rev-vdW-DF2": -1.31, "HSE06": -1.13}, "methods_on_its_sign": "they agree", "mean_from_2_to_4_in_the_cell": {"r²SCAN+rVV10": -1.06, "RPBE": -0.69, "rev-vdW-DF2": -1.01, "HSE06": -0.88}}], "taking_off_an_atom": {"about": "The energy to take one atom of the surface into the gas, alone or with ligands from within 5 Å. PET-MAD-S ranked up to 12 unlike atoms that have enough within that reach, mostly with only their own and the nearest others, and DFT relaxed what the easiest of those left behind. That had no further search, so each value is an upper bound on its reaction's energy in this cell. A lone atom was taken from a modified site. Bonds and moves are net changes, since a like atom can drop into the hole. Only these products were tried.", "from_this_surface": [{"leaves_as": "SiCl₄(g)", "its_unpaired_electrons_in_r²SCAN+rVV10": 0, "energy_eV": {"RPBE": 4.51, "rev-vdW-DF2": 5.62, "HSE06": 5.47}, "methods_on_the_sign": "they agree", "bonds_cut": {"Si–O": 2, "Si–N": 2, "Si–Cl": 2}, "net_bonds_gained_by_the_rest": {"Si–O": 2, "Si–N": 1}, "its_ligands": "It had none of its 4 ligands, and took 4 from other atoms.", "atoms_tried": 1, "largest_move_of_the_rest_Å": 4.07}, {"leaves_as": "NH₃(g)", "its_unpaired_electrons_in_r²SCAN+rVV10": 0, "energy_eV": {"RPBE": 0.8, "rev-vdW-DF2": 1.26, "HSE06": 1.11}, "methods_on_the_sign": "they agree", "bonds_cut": {"Si–N": 1}, "net_bonds_gained_by_the_rest": {"Si–Cl": 1}, "its_ligands": "It had 3 of its 3 ligands already.", "atoms_tried": 7, "largest_move_of_the_rest_Å": 2.72, "with_the_rest_in_its_lowest_known_form": {"about": "Another calculation reached a lower structure of the remaining atoms, by taking NH₃ off the surface with added HCl (4 in the cell), in another structure of that surface. Getting there from this one may take several hops, which weren't calculated.", "energy_eV": {"r²SCAN+rVV10": 1.13, "RPBE": 0.98, "rev-vdW-DF2": 1.09, "HSE06": 1.11}}}, {"leaves_as": "H₂O(g)", "its_unpaired_electrons_in_r²SCAN+rVV10": 0, "energy_eV": {"RPBE": 1.0, "rev-vdW-DF2": 1.34, "HSE06": 1.27}, "methods_on_the_sign": "they agree", "bonds_cut": {"Si–O": 1, "N–H": 1}, "net_bonds_gained_by_the_rest": {"Si–Cl": 1}, "its_ligands": "It had 1 of its 2 ligands, and took 1 from other atoms.", "atoms_tried": 6, "largest_move_of_the_rest_Å": 2.48, "with_the_rest_in_its_lowest_known_form": {"about": "Another calculation reached a lower structure of the remaining atoms, by taking H₂O off the surface with added HCl (4 in the cell), in another structure of that surface. Getting there from this one may take several hops, which weren't calculated.", "energy_eV": {"r²SCAN+rVV10": 1.3, "RPBE": 0.77, "rev-vdW-DF2": 1.23, "HSE06": 1.05}}}]}, "the_modified_layer": {"about": "All in r²SCAN+rVV10, as means over each group. For the surface's own atoms, two numbers are the values before and after the modification. Bonds are judged by distance. A back bond joins two of the starting surface's atoms, other than H and terminal groups, and counts as broken once it's 25% longer or another atom has gone into it. ICOHP (more negative for a stronger covalent bond, and not a bond energy) and the bond order ICOBI come from our DFT code's own, still provisional projection, and compare only between bonds of the same elements. Bader's charges are left out where their basins are in doubt. Löwdin's depend on the projection, and show only trends.", "added_atoms": [{"atoms": "2 Cl, held by hydrogen bonds alone", "Bader_charge_e": -0.74, "Löwdin_charge_e": -0.57}, {"atoms": "2 Cl, bonded to 1 Si", "height_over_those_Å": 1.28, "Bader_charge_e": -0.78, "Löwdin_charge_e": -0.23, "Cl–Si": {"length_Å": 2.048, "ICOHP_eV": -7.6, "ICOBI": 0.86}}, {"atoms": "4 H, bonded to 1 N", "height_over_those_Å": -0.12, "Bader_charge_e": 0.48, "Löwdin_charge_e": 0.33, "H–N": {"length_Å": 1.044, "range_Å": [1.02, 1.07], "ICOHP_eV": -8.37, "ICOBI": 0.77}}], "lowest_and_highest_added_atom_over_the_starting_top_Å": [-4.49, 0.65], "mean_distance_to_the_nearest_like_added_atom_Å": {"Cl": 3.9, "H": 3.03}, "the_surface's_atoms": [{"atoms": "2 N, bonded to 1 H of the added atoms", "rise_Å": -0.13, "Bader_charge_e": [-1.98, -1.75], "change_of_Löwdin_charge_e": 0.15, "back_bonds_an_atom": {"before": 1.5, "kept": 1.0, "broken": 0.5}, "kept_back_bonds": {"to": "Si", "length_Å": [1.761, 1.731], "ICOHP_eV": [-7.95, -8.39], "ICOBI": [0.792, 0.816]}}, {"atoms": "1 N, bonded to 2 H of the added atoms", "rise_Å": 1.19, "Bader_charge_e": [-1.6, -1.13], "change_of_Löwdin_charge_e": 0.36}, {"atoms": "1 Si, bonded to 2 Cl of the added atoms", "rise_Å": 0.52, "Bader_charge_e": [3.25, 3.17], "change_of_Löwdin_charge_e": -0.22, "back_bonds_an_atom": {"before": 3.0, "kept": 2.0, "broken": 1.0}, "kept_back_bonds": {"to": "N, O", "length_Å": [1.7, 1.671], "ICOHP_eV": [-8.08, -8.39], "ICOBI": [0.747, 0.802]}}], "broken_back_bonds_in_the_cell": 2, "held_by_hydrogen_bonds_alone": {"NH₄⁺": 1, "Cl⁻": 2}}, "levels_eV": {"about": "The edges are the highest filled and lowest empty levels on the mesh, from the vacuum over the top face. The whole slab's are often states of its untreated back, so the upper half's take only levels with a third or more of their weight above about the starting slab's middle, and can jump by 1 eV or more as a level crosses that share. They are a thin slab's, which may be surface states, and aren't the bulk's ionisation energy or electron affinity.", "edges": {"r²SCAN+rVV10": {"before": {"whole_slab": [-5.57, -1.13], "upper_half": [-5.91, -1.12]}, "after": {"whole_slab": [-6.45, -2.02], "upper_half": [-6.81, -1.71]}}, "HSE06": {"before": {"whole_slab": [-6.23, -1.02], "upper_half": [-6.58, -1.02]}, "after": {"whole_slab": [-7.12, -1.85], "upper_half": [-7.5, -1.58]}}}, "rise_of_the_vacuum_level_over_the_held_atoms'_potential": {"RPBE": 0.82, "rev-vdW-DF2": 0.8, "HSE06": 0.85}}, "other_structures": {"others_that_r²SCAN+rVV10_relaxed_to_within_0.01_to_0.2_eV_a_cell": 1, "some_with_other_sites_or_bonds (which needn't be the next lowest)": [{"r²SCAN+rVV10_energy_above_this_one_eV_a_cell": 0.05, "added_atoms": "3 H bonded to 1 N; 2 Cl bonded to 1 Si; 2 Cl held by hydrogen bonds alone; 1 H bonded to 1 O. Broken bonds of the surface's own: 2."}, {"r²SCAN+rVV10_energy_above_this_one_eV_a_cell": 0.66, "added_atoms": "4 H bonded to 1 N; 2 Cl bonded to 1 Si; 2 Cl held by hydrogen bonds alone. Broken bonds of the surface's own: 1."}, {"r²SCAN+rVV10_energy_above_this_one_eV_a_cell": 0.74, "added_atoms": "4 H bonded to 1 N; 3 Cl bonded to 1 Si; 1 Cl held by hydrogen bonds alone. Broken bonds of the surface's own: 2."}]}, "structure": {"about": "Relaxed in r²SCAN+rVV10, in Cartesian Å, and without its 39 deepest atoms.", "cell": [[10.922, 0.0, 0.0], [0.068, 10.791, 0.0], [0.0, 0.0, 31.0]], "added": ["Cl 3.53 1.47 14.37", "H 4.37 10.39 13.98", "Cl 7.89 10.64 13.92", "H 5.26 2.06 13.62", "Cl 5.37 5.70 12.91", "H 4.77 9.21 12.79", "Cl 8.49 5.11 12.64", "H 8.78 4.17 9.23"], "others": ["H 4.71 8.78 14.41", "H 5.95 9.78 13.87", "N 4.94 9.53 13.76", "H 6.57 3.11 13.50", "H 6.82 1.47 13.34", "H 9.98 10.79 13.22", "H 2.80 3.35 13.14", "N 6.17 2.26 13.10", "O 2.65 4.29 12.94", "O 10.79 0.27 12.91", "H 2.18 6.92 12.77", "H 2.48 0.61 12.64", "H 7.62 9.25 12.45", "O 7.39 8.41 11.99", "N 2.29 6.67 11.79", "O 0.63 8.75 11.74", "N 2.23 0.24 11.72", "Si 0.70 10.38 11.68", "H 0.24 3.69 11.56", "Si 2.21 4.97 11.56", "Si 6.80 5.30 11.50", "H 4.29 7.49 11.36", "Si 5.85 2.38 11.33", "N 0.65 4.48 11.08", "N 4.78 8.31 10.99", "N 4.22 2.31 10.96", "O 6.49 3.82 10.88", "Si 1.40 7.69 10.76", "Si 6.47 8.20 10.70", "O 6.55 1.08 10.67", "Si 3.15 0.99 10.50", "H 10.13 1.74 10.44", "N 6.79 6.50 10.29", "O 10.93 10.79 10.27", "O 3.20 4.74 10.23", "O 10.27 2.47 9.82", "N 0.36 6.75 9.73", "N 2.35 8.65 9.68", "Si 3.53 3.26 9.68", "N 4.29 10.70 9.66", "Si 10.86 5.06 9.64", "Si 4.01 8.99 9.61", "N 2.23 2.14 9.53", "N 9.12 5.10 9.47", "N 6.63 9.39 9.41", "Si 5.89 0.22 9.41", "Si 8.00 6.34 9.08", "N 8.79 7.87 9.03", "Si 0.69 2.41 8.85", "Si 10.51 10.65 8.69", "Si 10.39 7.63 8.58", "N 8.83 10.71 8.57", "O 4.47 3.19 8.36", "Si 7.98 9.20 8.34", "N 0.57 4.06 8.26", "N 0.13 9.11 8.15", "O 4.45 8.32 8.14", "Si 1.79 8.77 8.06", "N 6.29 1.11 7.95", "N 0.40 1.06 7.81", "O 4.76 5.83 7.49", "N 7.51 6.29 7.42", "N 2.10 7.24 7.35", "Si 5.53 2.55 7.31", "Si 7.80 0.53 7.27", "O 2.43 10.02 7.26", "O 10.33 6.68 7.26", "Si 3.83 7.14 7.19", "N 6.67 3.81 6.99", "Si 6.16 5.46 6.73", "N 7.69 9.65 6.63", "Si 1.46 0.44 6.60", "Si 0.16 4.26 6.59", "Si 9.00 6.09 6.55", "N 9.36 4.45 6.44", "N 8.50 1.68 6.30"]}, "run_times": ["r²SCAN+rVV10 relaxation of the starting surface in our DFT code, with other functionals' single points (115 atoms): 986 s on 16 vCPUs (Intel Xeon).", "r²SCAN+rVV10 relaxations of a gas in our DFT code, with other functionals' single points, 4 runs (2 to 5 atoms): 56 to 800 s each on 8 vCPUs (AMD EPYC).", "r²SCAN+rVV10 relaxations with the treatment undone, in our DFT code (115 atoms): 720 s on 16 vCPUs (Intel Xeon 6975P-C).", "HSE06 single points in our DFT code, from r²SCAN+rVV10's states, 2 runs (115 to 123 atoms): 30 to 87 s each on one H100.", "basin hopping on the learned potentials PET-MAD-XS and PET-MAD-S (1.6), 6 runs (123 atoms): 1,642 to 2,828 s each on 16 vCPUs (AMD EPYC, Intel Xeon).", "random changes to structures, with no calculation: 12 s on 4 vCPUs (Intel Xeon).", "relaxations with a learned potential, and not DFT, 5 runs (123 atoms): 2 to 32 s each on one shared H100.", "r²SCAN+rVV10 relaxations of a coverage's candidates in our DFT code, with other functionals' single points, 3 runs (123 atoms): 384 to 2,399 s each on 16 vCPUs (AMD EPYC, Intel Xeon 6975P-C).", "r²SCAN+rVV10 relaxations of the surfaces that products leave behind, in our DFT code, with other functionals' single points (118 atoms): 2,805 s on 16 vCPUs (Intel Xeon 6975P-C)."]}